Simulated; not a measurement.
{"formula": "NiFeO3", "space_group": "R3", "property": "Bader charges", "method": {"name": "r²SCAN+U (U = 2.4 eV on Ni and 2.5 eV on Fe), with Bader's analysis of the density", "program": "our DFT code", "known_error": "In our tests on over 100 crystals, our DFT code's and VASP's mean charges of an element differed by 0.01 e in the median, and by about 0.3 e at most, in perchlorates, where our DFT code's match a calculation with all the electrons."}, "notes": ["A Bader charge is not an oxidation state: in a salt it's usually smaller, and in an alloy it also counts how the atoms share the space.", "Our own script averages the atoms' charges, and gives any maximum of the density on a bond between two like atoms of a non-metal or metalloid to those atoms.", "The remaining notes are on the crystal's structure and ground state.", "In our tests on oxides, the gap in r²SCAN with a U missed measured ones by 0.5 eV on average, and was about as often too wide as too narrow.", "r²SCAN+U can choose the wrong magnetic order, or give one to a crystal that really has none."], "caution": "The crystal's structure or ground state is in some doubt; see the notes after the results.", "values": {"mean_charges_e": {"Ni": 1.38, "Fe": 1.94, "O": -1.11}, "mean_basin_volumes_Å3": {"Ni": 8.5, "Fe": 7.0, "O": 11.0}}, "structure": {"cell": {"a": 4.979, "c": 13.539}, "sites": [["Ni", "3a", 0, 0, 0], ["Ni", "3a", 0, 0, 0.2924], ["Fe", "3a", 0, 0, 0.5001], ["Fe", "3a", 0, 0, 0.7983], ["O", "9b", -0.002, 0.7036, 0.893], ["O", "9b", 0.0065, 0.367, 0.0662]], "relaxed_in": "r²SCAN+U (U = 2.4 eV on Ni and 2.5 eV on Fe)", "starting_structure": "a calculated one from the Materials Project"}, "ground_state": {"method": "r²SCAN+U", "program": "our DFT code", "energy_above_hull_meV_per_atom": 93, "magnetic_order": "ferrimagnetic", "kind_of_order_is_decided_in_this_method": false}, "notes_on_the_results": {"notes": ["The remaining notes are on the crystal's structure and ground state.", "The magnetic order is undecided, since the runs disagree on how the lowest states rank."]}, "run_times": {"this_property": ["Our DFT code, r²SCAN+U single point with Bader charges (10 atoms, 432 k-points, spin-polarised): 64 s on 4 vCPUs (AMD EPYC)."]}}